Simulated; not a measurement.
{"formula": "C10H12N8S2Zn", "space_group": "C2/c", "property": "spin–orbit splittings at the band edges", "method": {"name": "r²SCAN with spin–orbit coupling", "program": "dft", "known_error": "In our tests on 11 semiconductors with no atom heavier than tellurium, r²SCAN's split-off energies were typically 5% under the measured ones (in Carrier and Wei, arXiv:cond-mat/0403409), while its gaps are usually too narrow, and its spin splittings have had only one test against measurement (Sakano et al., arXiv:1205.3005)."}, "notes": ["The bands, and so the gap, were made self-consistent with spin–orbit coupling, with no atom moved.", "The crystal has an inversion, which with time reversal keeps every level twofold, so no band's spins are split.", "Coordinates of k are in the reciprocal axes of the conventional cell.", "The remaining notes are on the crystal's structure and ground state.", "The gap in r²SCAN+rVV10 is typically 20 to 30% too narrow, by our tests."], "caution": "The crystal's structure or ground state is in some doubt; see the notes after the results.", "structure": {"cell": {"a": 14.038, "b": 5.654, "c": 19.77, "beta": 102.55}, "sites": [["Zn", "4e", 0, 0.2312, 0.25], ["C", "8f", 0.0808, 0.042, 0.6398], ["C", "8f", 0.0907, 0.4219, 0.8571], ["C", "8f", 0.1731, 0.4254, 0.7786], ["C", "8f", 0.1729, 0.0717, 0.9233], ["C", "8f", 0.24, 0.3587, 0.02], ["N", "8f", 0.0512, 0.0661, 0.1818], ["N", "8f", 0.1003, 0.4594, 0.3007], ["N", "8f", 0.1546, 0.245, 0.8676], ["N", "8f", 0.2082, 0.245, 0.8183], ["H", "8f", 0.0382, 0.4557, 0.8886], ["H", "8f", 0.1066, 0.059, 0.9435], ["H", "8f", 0.1856, 0.0965, 0.3998], ["H", "8f", 0.1998, 0.5219, 0.2335], ["H", "8f", 0.1767, 0.3287, 0.0429], ["H", "8f", 0.2234, 0.5102, 0.9849], ["S", "8f", 0.1183, 0.1972, 0.5826]], "relaxed_in": "r²SCAN+rVV10", "starting_structure": "a measured one from the Crystallography Open Database"}, "values": {"r²SCAN_gap_without_the_coupling_eV": 4.25, "r²SCAN_gap_with_the_coupling_eV": 4.25, "valence_top_at": "near k = (0.08, 0.42, 0)", "conduction_bottom_at": "zone-boundary point k = (0.5, 0.5, −0.5)", "valence_spin_splitting_meV": 0, "valence_spin_splitting_coefficient_α_eV_Å": 0, "conduction_spin_splitting_meV": 0, "conduction_spin_splitting_coefficient_α_eV_Å": 0}, "ground_state": {"method": "r²SCAN+rVV10", "program": "dft", "energy_above_hull_meV_per_atom": 212, "magnetic_order": "none"}, "notes_on_the_results": {"notes": ["Without the coupling, neither edge is a threefold level that lies clear of the other bands, so no split-off energy is given.", "The remaining notes are on the crystal's structure and ground state.", "Its volume ends 6% smaller and its cell's a ends 8% shorter than in the measured structure from which it began. The calculation leaves out thermal and zero-point expansion."]}, "run_times": {"this_property": ["r²SCAN single point, 2 runs (66 atoms): 9 s (15 k-points) and 17 s (54 k-points) on 16 vCPUs (AMD EPYC).", "r²SCAN single point with band energies, 2 runs (66 atoms, 15 k-points): 16 s (bands at 19 k-points) and 27 s (bands at 53 k-points) on 16 vCPUs (AMD EPYC).", "r²SCAN+SOC single point with band energies (66 atoms, 15 k-points, with a search for the band edges over many further k-points): 38 s on 16 vCPUs (AMD EPYC).", "Together these used 29 vCPU-minutes."]}}